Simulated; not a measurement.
{"property": "XPS core-level shifts at a defect", "host": "zinc-blende GaSb", "formula": "GaSb", "space_group": "F-43m", "defect": "Te on a site of Sb", "symbol": "Te_Sb(+1)", "charge": 1, "series": ["Core-level shifts of the host's atoms around a guest on a site of Sb in zinc-blende GaSb"], "method": "Every value is calculated by DFT, and not measured, in the plane-wave PAW program VASP 6.6.1. The cell has 216 sites, on a lattice from r²SCAN in our DFT code, with one mean-value k-point, a cutoff of 410 eV, a finer grid for the density than usual and the PAW files Ga_GW, Sb_d_GW and Te_GW. The Ga that gets a hole has Ga_d_GW instead, whose d shell is in the valence, both with the hole and without, but not in the relaxation or the table of atoms. The start is the lowest state of this charge in an earlier search of many sites, shapes and spins, in r²SCAN and HSE06. Its relaxation is in the meta-GGA r²SCAN, as a closed shell. That state's bonds, charges and core levels are used to choose at most three atoms, within 5.5 Å of the defect. On that structure, r²SCAN, the screened hybrid HSE06 and the GGA PBEsol give each one's binding energy as the difference of two total energies (ΔSCF), without and with a whole core hole. Its electron leaves the cell, the valence electrons relax, and the atoms and the other core electrons are held. The hole has no spin, and there is no spin–orbit coupling. Such an energy holds a constant of the PAW file, so only its shift is given, from a reference in the same supercell. Our own code aligns each cell with the perfect one by its far atoms' core levels, and takes out the potential of a charged defect's images, as Kumagai and Oba's point charges (Phys. Rev. B 89, 195205) in the crystal's calculated static permittivity. Bader charges are from critic2, with the smooth valence density summed in the whole density's basins, so they can differ from all-electron ones. The warm-ups start from neutral atoms' density, which in a charged cell draws a harmless warning from VASP's mixer (BRMIX).", "definitions": "A positive shift is to a higher binding energy. It's that between two peaks of one sample, with one Fermi level, in the limit of few defects. A defect that moves the Fermi level also moves all the peaks together, which isn't counted. A charged defect's own potential is counted, with no screening by free carriers or by a nearby defect of the other sign. The initial-state part is from the Kohn–Sham core level in the ground state, and the screening part is the rest, which is negative where the electrons screen the hole better than at the reference. The final state is the one that an SCF with a closed shell reached, and there are no satellites, widths or intensities. Few atoms lie beside a dilute defect, so a shift doesn't show that its peak could be seen. A small v is a vacancy.", "lab_check": "This method missed its lab check, whose mark was a mean miss of 25%. On 36 shifts of a host's atom with one or two known bonds changed, r²SCAN's mean miss was 0.63 eV, or 56% of the measured shifts' mean size (59% in HSE06 and 52% in PBEsol). Of the 34 that were measured at 0.3 eV or more, it gave 33 the right sign and 1 almost no shift, but it gave the smaller shift of Si–H in silicon the wrong sign. All are lines of O, C, Si, Ge or As, so no metal's line was checked, and none was measured at a lone defect in a bulk crystal. They are of the same bond at a surface, at an interface or in a film, where its strain, screening and charge differ. Our shift was too large in 13 of the 14 where our defect was charged (mostly O–H), and too small in 15 of the 22 where it was neutral. On 6 shifts between two forms of a guest, mostly in heavily doped or implanted samples, r²SCAN's mean miss was 2.55 eV (89%), with every sign right. Most of that miss is from two shifts in SiO₂ between forms of opposite charge, which it made about 2.5 times too large.", "known_error": "In our tests in r²SCAN, a cell about twice as large moved 35 shifts at 16 charged defects by a mean 0.02 eV (1.5% of their mean size) and at most 0.08, and 12 shifts at 6 neutral ones by a mean 0.04 eV (6%) and at most 0.15, at a deep defect in silicon. A cutoff of 600 eV with harder PAW files for the light elements moved 20 shifts by a mean 0.01 eV (0.7%). Like atoms' core levels in the perfect cells differ by up to 0.04 eV, and mostly by under 0.01, so a shift of under 0.1 eV means little. Searching 61 defects again, with three times the random moves, found a lower state at 7 of their 183 stable charges (4%).", "notes": ["Te's own line isn't given, as this defect is the reference for Te's other forms in this crystal.", "With one k-point, atoms that should be alike beside a deep defect in silicon can differ in their places and shifts, and the most shifted of them is the one given. This host's narrow gap probably gives it the same error."], "lines": [{"line": "Ga 2p", "atom": "Ga4", "which": "the Ga whose bonds the defect changes most, or one of several such, which is on or near a site of its own, 2.8 Å from the nearest part of the defect", "neighbours_in_r²SCAN": "3 Sb at 2.64 to 2.65 Å and 1 Te at 2.76 Å", "Bader_charge_in_r²SCAN_e": 0.37, "against": "the line of Ga in the perfect crystal", "shift_eV": {"r²SCAN": 0.47, "HSE06": 0.49, "PBEsol": 0.42}, "agreement_between_methods": "The three methods agree on the sign. They span 0.07 eV, or 15% of their mean size.", "parts_in_r²SCAN_eV": {"initial_state": 0.43, "screening": 0.04}, "alignment_and_images_included_in_r²SCAN_eV": 0.15, "reference_sites_in_r²SCAN": [{"neighbours": "4 Sb at 2.65 Å", "Bader_charge_e": 0.31}]}, {"line": "Sb 3d", "atom": "Sb8", "which": "of the Sb at and around the defect, the one with the largest initial-state shift, which is on or near a site of its own, 4.3 Å from the nearest part of the defect", "neighbours_in_r²SCAN": "4 Ga at 2.64 to 2.67 Å", "Bader_charge_in_r²SCAN_e": -0.31, "against": "the line of Sb in the perfect crystal", "shift_eV": {"r²SCAN": 0.22, "HSE06": 0.23, "PBEsol": 0.2}, "agreement_between_methods": "The three methods agree on the sign. They span 0.03 eV, or 14% of their mean size.", "parts_in_r²SCAN_eV": {"initial_state": 0.22, "screening": 0.0}, "alignment_and_images_included_in_r²SCAN_eV": 0.15, "reference_sites_in_r²SCAN": [{"neighbours": "4 Ga at 2.65 to 2.66 Å", "Bader_charge_e": -0.31}]}], "structure_in_r²SCAN": {"shape": "One Te lies on a 4-fold site of Sb, with 4 Ga at 2.76 Å.", "largest_force_eV_per_Å": 0.02, "triplet_above_the_closed_shell_at_this_structure_and_k_point_eV": 0.85, "nearest_and_most_shifted_atoms": {"columns": "atom, x, y and z (Å from the defect's middle), Bader charge (e), and initial-state shift (eV; Ga 2p and Sb 3d) from its own site in the perfect crystal, or for one of the defect's own atoms from its reference. The initial-state shifts of Ga are rough here, with the d shell frozen, which has moved them by up to 0.6 eV, or more than their size", "rows": ["Te1 0.000 0.000 0.000 -0.49 –", "Ga2 1.593 -1.594 1.593 +0.37 +0.52", "Ga3 -1.596 -1.591 -1.596 +0.37 +0.52", "Ga4 1.591 1.597 -1.597 +0.37 +0.52", "Ga5 -1.597 1.597 1.591 +0.37 +0.52", "Sb6 3.074 0.020 3.074 -0.31 +0.22", "Sb7 -0.020 -3.074 3.074 -0.31 +0.22", "Sb8 0.017 3.077 3.073 -0.31 +0.22", "Sb9 3.075 -3.075 -0.020 -0.31 +0.22", "Sb10 -3.076 -3.073 0.017 -0.31 +0.22", "Sb11 -3.077 -0.017 3.073 -0.31 +0.22", "Sb12 3.073 3.077 0.017 -0.31 +0.22", "Sb13 0.018 -3.074 -3.077 -0.31 +0.22", "Sb14 3.074 -0.017 -3.077 -0.31 +0.22", "Sb15 -3.079 0.023 -3.078 -0.31 +0.22", "Sb16 -0.023 3.079 -3.079 -0.31 +0.22"]}, "primitive_cell_Å": ["3.0663 -3.0663 0.0000", "-3.0662 0.0000 -3.0659", "3.0663 3.0663 0.0000"], "supercell_matrix": [[3, 6, 3], [3, 0, 3], [3, 0, -3]], "nearest_image_Å": 18.4}, "run_times": ["r²SCAN relaxation in VASP, with core levels and a triplet's single point (216 atoms): 4,816 s on 16 vCPUs (Intel Xeon).", "r²SCAN relaxation of the perfect cell in VASP, with core levels (216 atoms): 5,455 s on 16 vCPUs (Intel Xeon).", "r²SCAN single point in VASP, and its Bader charges in critic2, 2 runs (216 atoms): 4,545 to 4,642 s each on 16 vCPUs (AMD EPYC, Intel Xeon).", "r²SCAN single points without a core hole and with each, in VASP, from a semilocal warm-up, 4 runs (216 atoms): 3,869 to 7,426 s each on 16 vCPUs (AMD EPYC, Intel Xeon).", "HSE06 single point without a core hole, in VASP, from a semilocal warm-up, 4 runs (216 atoms): 12,891 to 23,189 s each on 16 vCPUs (AMD EPYC, Intel Xeon).", "HSE06 single point with a core hole, in VASP, from a semilocal warm-up, 4 runs (216 atoms): 15,067 to 19,507 s each on 16 vCPUs (AMD EPYC, Intel Xeon).", "PBEsol single points without a core hole and with each, in VASP, from a semilocal warm-up, 4 runs (216 atoms): 2,411 to 4,369 s each on 16 vCPUs (AMD EPYC, Intel Xeon).", "PBEsol single point without a core hole, in VASP, from a semilocal warm-up (216 atoms): 2,911 s on 16 vCPUs (AMD EPYC)."]}